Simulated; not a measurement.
{"formula": "Ba3CdTc2O9", "space_group": "P-3m1", "property": "effective masses", "method": {"name": "r²SCAN without spin–orbit coupling or phonons, as the bare bands' conductivity masses, averaged over each edge's carriers at 300 K", "program": "The DFT code and BoltzTraP2 26.3.1", "known_error": "We have no test on magnets or on bands as narrow as its holes', whose masses depend strongly on the functional, and whose real carriers often hop as small polarons."}, "notes": ["A carrier's mass is the harmonic mean over directions.", "The distance to the next band is the least at one k-point, among the states within 0.1 eV of the edge.", "The masses are averaged over magnetic domains.", "The moments are held in their order, which a real crystal may have lost at 300 K. Another order, even of nearly the same energy, can halve or double a heavy mass.", "The remaining notes are on the crystal's structure and ground state.", "r²SCAN can choose the wrong magnetic order, or give one to a crystal that really has none."], "caution": "Some of these results are doubtful; see the notes after them.", "values": {"electron_mass_mₑ": 2.7, "electron_masses_by_direction_mₑ": {"in the ab plane": 3.1, "along c": 2.2}, "electron_density_of_states_mass_mₑ": 5.2, "effective_density_of_conduction_states_at_300_K_per_cm3": 3e+20, "distance_to_the_next_conduction_band_of_its_spin_eV": 0.01, "hole_mass_mₑ": 3.6, "hole_masses_by_direction_mₑ": {"in the ab plane": 2.5, "along c": 20}, "hole_density_of_states_mass_mₑ": 8.2, "effective_density_of_valence_states_at_300_K_per_cm3": 5.9e+20, "distance_to_the_next_valence_band_of_its_spin_eV": 0.0}, "structure": {"cell": {"a": 5.804, "c": 7.158}, "sites": [["Ba", "1a", 0, 0, 0], ["Ba", "2d", "1/3", "2/3", 0.3376], ["Cd", "1b", 0, 0, 0.5], ["Tc", "2d", "1/3", "2/3", 0.8403], ["O", "3e", 0.5, 0, 0], ["O", "6i", 0.1782, 0.8218, 0.6875]], "relaxed_in": "r²SCAN", "starting_structure": "a calculated one from the Alexandria database"}, "ground_state": {"method": "r²SCAN", "program": "dft", "energy_above_hull_meV_per_atom": 0, "magnetic_order": "antiferromagnetic", "kind_of_order_is_decided_in_this_method": false}, "notes_on_the_results": {"notes": ["The gap of these bands, 0.17 eV, is well under HSE06's, 1.46, but HSE06 can overstate the gaps of such compounds, so either may be the nearer.", "The real crystal may be a metal, without these band edges.", "The magnetic cell is twice as large as the crystal's primitive cell. That folds the bands, so the next band can be the same one, brought from another wavevector.", "The remaining notes are on the crystal's structure and ground state.", "The magnetic order is in doubt, since the runs that ranked the orders may have filled the orbitals differently.", "In its magnetic order, a distortion strains the crystal by up to 1.5% and shifts atoms by up to 0.02 Å, which is averaged out in the structure that is given.", "Without a U, the gap in r²SCAN of a compound with moments on an open d shell can be several times too narrow."]}, "run_times": {"this_property": ["r²SCAN single point with band energies, 6 runs (30 atoms, 144 k-points, spin-polarised): from 19 s (bands at 8 k-points) to 3.2 min (bands at 271 k-points) on 16 vCPUs, summing to 12 min.", "BoltzTraP2, band interpolation and Boltzmann transport (30 atoms, 12 bands, 549 irreducible k-points): 34 s on 4 vCPUs (AMD EPYC).", "Together these used 3.2 vCPU-hours."]}}